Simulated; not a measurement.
{"formula": "Cs3Cd2Br2Cl5", "space_group": "I4/mmm", "property": "relaxed structure and formation energy", "method": {"name": "r²SCAN+rVV10", "program": "dft"}, "notes": ["A learned potential took the relaxation's first steps, and DFT finished it. No distortion of lower symmetry was looked for, except any that an order of spins or orbitals brings, so the crystal may be unstable against one.", "The hull is built from a list of measured and predicted phases of these elements, in the same method. Most of those were relaxed by a learned potential and then loosely by DFT, which in a few left the potential's cell as it was.", "A label such as Cs1 counts that element's sites, in the structure's order.", "The formation energy is relative to bcc Cs, hcp Cd, solid Br₂ and Cl₂ molecules.", "Our list of phases has no other structure of this formula, so none was compared.", "The gap of a halide in r²SCAN+rVV10 is typically 25 to 35% too narrow, by our tests."], "structure": {"cell": {"a": 5.259, "c": 27.724}, "sites": [["Cs", "2a", 0, 0, 0], ["Cs", "4e", 0, 0, 0.1773], ["Cd", "4e", 0, 0, 0.405], ["Br", "4e", 0, 0, 0.3071], ["Cl", "2b", 0, 0, 0.5], ["Cl", "8g", 0, 0.5, 0.0912]], "relaxed_in": "r²SCAN+rVV10", "before_relaxation": {"source": "a calculated one from the Alexandria database", "space_group": "I4/mmm", "cell": {"a": 5.384, "c": 28.26}, "sites": [["Cs", "2a", 0, 0, 0], ["Cs", "4e", 0, 0, 0.1773], ["Cd", "4e", 0, 0, 0.4053], ["Br", "4e", 0, 0, 0.3089], ["Cl", "2b", 0, 0, 0.5], ["Cl", "8g", 0, 0.5, 0.0913]]}}, "values": {"formation_energy_eV_per_atom": -1.858, "energy_above_hull_meV_per_atom": 0, "cohesive_energy_eV_per_atom": 3.07, "band_gap_eV": 2.95, "gap_is_direct": false, "least_direct_gap_eV": 3.19, "density_g_per_cm3": 4.16, "volume_Å3_per_atom": 31.95, "magnetic_order": "none", "dimensions_of_bonding": 3, "is_polar": false, "nearest_neighbours_Å": {"Cd–Cl": 2.63, "Cd–Br": 2.71, "Cs–Cl": 3.55}, "neighbours": {"Cs1": "12 Cl (8 at 3.65 and 4 at 3.72 Å) [CsCl₁₂ cuboctahedron]", "Cs2": "4 Cl at 3.55 Å and 5 Br (1 at 3.60 and 4 at 3.74 Å)", "Cd": "5 Cl at 2.63 Å and 1 Br at 2.71 Å [CdCl₅Br octahedron]", "Br": "1 Cd at 2.71 Å and 5 Cs (1 at 3.60 and 4 at 3.74 Å)", "Cl1": "2 Cd at 2.63 Å (180° apart) and 4 Cs at 3.72 Å", "Cl2": "2 Cd at 2.63 Å (175° apart) and 4 Cs (2 at 3.55 and 2 at 3.65 Å)"}, "lowest_mixture_of_other_formulas": [{"formula": "Cs2CdBr2Cl2", "space_group": "I4/mmm", "share_of_atoms": 0.583, "formation_energy_eV_per_atom": -1.849, "structure_is_from": "Alexandria"}, {"formula": "CsCdCl3", "space_group": "P6_3/mmc", "share_of_atoms": 0.417, "formation_energy_eV_per_atom": -1.864, "structure_is_from": "the Materials Project"}], "energy_above_that_mixture_meV_per_atom": -3}, "notes_on_the_results": {"notes": ["Through its 1 Br and 5 Cl, Cd shares corners with 5 Cd (Cd–Cl–Cd 175 to 180°). That count leaves out Cs.", "No moments survive from a start with parallel spins.", "The band gap is indirect, from the zone-boundary point k = (0.5, 0.5, 0) to Γ. The least direct gap lies at Γ. Here k is in the reciprocal axes of the conventional cell."], "on_the_method": {"known_error": "On compounds with a large volume per atom in our tests, it missed measured formation enthalpies by 0.06 eV per atom and volumes by 1.7% on average. Its competing phases and elements may have used any of our builds. Put on one zero, their energies agreed within 0.13 meV per atom in nine of ten, but about one magnetic run in fifty ended in another state."}}, "run_times": {"relaxation_and_ground_state": ["The learned potential PET-MAD, first guess at the structure, which DFT may not use (12 atoms): 12 s on 4 vCPUs (AMD EPYC).", "r²SCAN+rVV10 single point, 2 runs (12 atoms): 28 s (100 k-points) and 32 s (25 k-points, spin-polarised) on 4 vCPUs (Intel Xeon).", "r²SCAN+rVV10 relaxation (12 atoms, 25 k-points, 5 steps): 23 s on 4 vCPUs (Intel Xeon).", "r²SCAN+rVV10 single point with band energies, 2 runs (12 atoms, 25 k-points): 15 s (bands at 10 k-points) and 28 s (bands at 29 k-points) on 4 vCPUs (Intel Xeon).", "Together these used 9.2 vCPU-minutes."]}}